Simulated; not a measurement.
{"formula": "BiMo2O7(O3)", "space_group": "P2_1/m", "property": "dielectric response", "method": {"name": "r²SCAN+rVV10 finite displacements for the vibrations and the Born charges, by forces and Berry phases, and HSE06 perturbation theory for the electronic permittivity, at 0 K, in its magnetic order", "program": "dft", "known_error": "In our tests of this method on magnetic insulators in which HSE06 gave a value, most of them with a U, the electronic permittivity was typically 5% from the measured one (12 crystals, whose mean errors reached 10%), and the static one typically 7% (15, many measured at room temperature, whose mean errors reached 21%), but no tested crystal was made of layers or chains."}, "notes": ["Perturbation theory here doesn't take r²SCAN with spin, so the electronic permittivity is HSE06's, on the same structure.", "The indices and the reflectance, at normal incidence, hold well below the gap and above the vibrations, and the polarisability is by Clausius and Mossotti's relation. A single permittivity is a mean over directions, and the single index and the reflectance follow from the mean electronic permittivity. The principal indices are listed lowest first, and the birefringence is their spread.", "Tensors have x along a and y in the plane of a and b, and a Born tensor is that of the atom at its site's listed position, with a row for each direction of the field. An element's sites are numbered in the structure's order.", "The listed frequencies are harmonic, at Γ and transverse, with each degenerate set given once, and a negative one is imaginary. Stability away from Γ wasn't calculated.", "The values leave out spin–orbit coupling.", "The remaining notes are on the crystal's structure and ground state.", "r²SCAN+rVV10 can choose the wrong magnetic order, or give one to a crystal that really has none."], "caution": "The crystal's structure or ground state is in some doubt; see the notes after the results.", "values": {"static_permittivity": null, "electronic_permittivity": 4.05, "ionic_permittivity": null, "refractive_index": 2.01, "principal_refractive_indices": [1.893, 1.971, 2.162], "birefringence": 0.269, "reflectance_below_the_gap": 0.113, "electronic_polarisability_Å3_per_formula_unit": 22.0, "static_permittivity_tensor": null, "electronic_permittivity_tensor": [[3.59, 0, 0.06], [0, 4.68, 0], [0.06, 0, 3.87]], "born_charges_e": [{"site": "Bi", "mean": 5.28, "tensor": [[4.64, 0, 0.56], [0, 5.2, 0], [0.12, 0, 5.99]]}, {"site": "Mo", "mean": 5.15, "tensor": [[3.91, 0.21, 0.07], [-0.11, 7.28, -0.83], [0.29, 0, 4.25]]}, {"site": "O1", "mean": -2.62, "tensor": [[-0.62, 0, -0.65], [0, -4.58, 0], [-0.28, 0, -2.67]]}, {"site": "O2", "mean": 0.44, "tensor": [[-0.11, 0, 0.01], [0, 1.44, 0], [0.12, 0, -0.01]]}, {"site": "O3", "mean": -0.82, "tensor": [[-0.76, -0.52, 0.17], [0.32, -1.1, -0.22], [0.13, 0.32, -0.59]]}, {"site": "O4", "mean": -1.84, "tensor": [[-2.47, 0.78, -1.45], [1.03, -1.36, 0.75], [-1.59, 0.67, -1.69]]}, {"site": "O5", "mean": -2.49, "tensor": [[-0.52, 0.28, -0.11], [0.22, -4.72, -0.84], [-0.09, -0.24, -2.24]]}, {"site": "O6", "mean": -1.55, "tensor": [[-2.12, 0.67, 1.36], [0.72, -1.14, -0.28], [1.28, -0.36, -1.38]]}], "infrared_active_frequencies_cm-1": [22, 65, 67, 71, 90, 112, 118, 144, 144, 158, 178, 196, 208, 223, 229, 232, 245, 291, 332, 339, 343, 351, 366, 436, 462, 519, 534, 715, 745, 793, 871, 876, 903, 952, 960, 1083], "permittivity_that_each_adds": null, "other_optical_frequencies_cm-1": [-44, 39, 55, 61, 64, 70, 84, 137, 151, 157, 160, 170, 174, 199, 216, 223, 229, 240, 257, 275, 297, 327, 345, 361, 366, 371, 463, 514, 542, 670, 704, 704, 715, 878, 883, 917, 970, 970, 1083], "highest_polar_longitudinal_frequency_cm-1": 1083}, "structure": {"cell": {"a": 5.701, "b": 11.502, "c": 6.155, "beta": 115.14}, "sites": [["Bi", "2e", 0.2461, 0.25, 0.1433], ["Mo", "4f", 0.4087, 0.596, 0.2952], ["O", "2e", 0.5148, 0.25, 0.5536], ["O", "2e", 0.9468, 0.25, 0.4288], ["O", "4f", 0.0144, 0.154, 0.3453], ["O", "4f", 0.079, 0.6168, 0.1369], ["O", "4f", 0.4479, 0.0662, 0.3382], ["O", "4f", 0.4498, 0.1243, 0.8942]], "relaxed_in": "r²SCAN+rVV10", "starting_structure": "a calculated one from the Alexandria database"}, "ground_state": {"method": "r²SCAN+rVV10", "program": "dft", "energy_above_hull_meV_per_atom": 133, "magnetic_order": "ferromagnetic", "kind_of_order_is_decided_in_this_method": false}, "notes_on_the_results": {"notes": ["Light that passes straight through the layers has indices of 1.964 and 2.162, which differ by 0.198.", "The static permittivity is too unsure to count as a result. A vibration at Γ is imaginary, at 44i cm⁻¹, so in r²SCAN+rVV10 the crystal would distort, unless zero-point motion or heat holds it. The ions' response holds only at a minimum. Moving the atoms along the vibration at 44i cm⁻¹ would lower the space group to P-1. As calculated, the static permittivity would be 42.8 along b, and from 8.39 to 14.6 in the plane of a and c, with a mean of 21.9.", "The lowest optical vibration's kinetic energy is 93% O, and the highest one's 100% O.", "By site, the lowest vibration's kinetic energy is 55% O3, 22% O2 and 12% O5.", "The structure's symmetry forbids piezoelectricity.", "For comparison, the crystal was relaxed again and calculated wholly in PBEsol, with a U of 4.38 eV on Mo, without dispersion forces. Its volume there is 3.5% larger. Its gap on the k-mesh is then 0.97 eV. That gives a mean electronic permittivity of 4.43 and no firm static one, with the lowest vibration at 33i cm⁻¹. That relaxation, and any run in PBEsol with phonons or Berry phases, count in this record's times, but not in its values.", "The remaining notes are on the crystal's structure and ground state.", "The magnetic order is undecided, since the lowest states are too close to rank with confidence.", "Where a spin is spread over several atoms, as here, the gap in r²SCAN+rVV10 was typically about half of HSE06's in our tests."]}, "run_times": {"this_property": ["r²SCAN+rVV10 finite-difference Γ-point phonons with their ground state (26 atoms, 48 k-points, spin-polarised): 9.3 min on 16 vCPUs (AMD EPYC).", "r²SCAN+rVV10 single point with Berry-phase polarisation, 43 runs (26 atoms, 75 k-points, spin-polarised): 22 s to 2.0 min each on 16 vCPUs, summing to 29 min.", "HSE06 single point (26 atoms, 12 k-points, spin-polarised): 34 s on 16 vCPUs (Intel Xeon).", "HSE06 DFPT permittivity and Born charges with their ground state (26 atoms, 12 k-points, further k-points of its own for the field's response, spin-polarised): 4.8 min on 32 vCPUs (AMD EPYC).", "PBEsol+U single point (26 atoms, 24 k-points, spin-polarised): 28 s on 4 vCPUs (AMD EPYC).", "PBEsol+U single point (26 atoms, 128 k-points, spin-polarised): 24 s on 16 vCPUs (AMD EPYC).", "PBEsol+U relaxation, 2 runs (26 atoms, spin-polarised): 26 s (126 k-points, 2 steps) and 42 s (60 k-points, 11 steps) on 16 vCPUs (AMD EPYC).", "PBEsol+U single point with band energies, 4 runs (26 atoms, 126 k-points, spin-polarised): from 21 s (bands at 10 k-points) to 52 s (bands at 134 k-points) on 16 vCPUs (AMD EPYC), summing to 2.1 min.", "PBEsol+U DFPT Γ-point phonons, permittivity and Born charges with their ground state (26 atoms, 48 k-points, further k-points of its own for the field's response, spin-polarised): 3.8 min on 16 vCPUs (AMD EPYC).", "PBEsol+U DFPT Γ-point phonons with their ground state (26 atoms, 168 k-points, spin-polarised): 1.7 h on 16 vCPUs (AMD EPYC).", "Together these used 43 vCPU-hours."]}}